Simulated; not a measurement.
{"formula": "BaBrF", "space_group": "P4/nmm", "property": "effective masses", "method": {"name": "r²SCAN+rVV10 without spin–orbit coupling or phonons, as the bare bands' conductivity masses, averaged over each edge's carriers at 300 K", "program": "The DFT code and BoltzTraP2 26.3.1", "known_error": "In our tests against HSE06 with spin–orbit coupling, r²SCAN's mean masses were 8% off for the electrons of 12 semiconductors and 13% off for the holes of nine, which were mostly too light."}, "notes": ["A carrier's mass is the harmonic mean over directions.", "The distance to the next band is the least at one k-point, among the states within 0.1 eV of the edge.", "Spin–orbit coupling splits a degenerate valence top, and can make the holes' density-of-states mass lighter.", "The remaining notes are on the crystal's structure and ground state.", "The gap of a halide in r²SCAN+rVV10 is typically 25 to 35% too narrow, by our tests."], "structure": {"origin_choice": 2, "cell": {"a": 4.497, "c": 7.394}, "sites": [["Ba", "2c", 0.25, 0.25, 0.1913], ["Br", "2c", 0.25, 0.25, 0.6506], ["F", "2a", 0.75, 0.25, 0]], "relaxed_in": "r²SCAN+rVV10", "starting_structure": "a measured one from the Crystallography Open Database"}, "values": {"electron_mass_mₑ": 0.51, "electron_masses_by_direction_mₑ": {"in the ab plane": 0.42, "along c": 0.92}, "electron_density_of_states_mass_mₑ": 0.54, "effective_density_of_conduction_states_at_300_K_per_cm3": 1e+19, "conduction_bottom_at": "Γ", "distance_to_the_next_conduction_band_eV": 0.89, "hole_mass_mₑ": 2.9, "hole_masses_by_direction_mₑ": {"in the ab plane": 2.3, "along c": 6.0}, "hole_density_of_states_mass_mₑ": 5.4, "effective_density_of_valence_states_at_300_K_per_cm3": 3.1e+20, "valence_top_at": "Γ", "distance_to_the_next_valence_band_eV": 0.0}, "ground_state": {"method": "r²SCAN+rVV10", "program": "dft", "energy_above_hull_meV_per_atom": 0, "magnetic_order": "none"}, "notes_on_the_results": {"notes": ["Two bands meet at the valence top."]}, "run_times": {"this_property": ["r²SCAN+rVV10 single point with band energies, 3 runs (6 atoms, 75 k-points): from 6 s (bands at 26 k-points) to 8 s (bands at 50 k-points) on 4 vCPUs (AMD EPYC), summing to 20 s.", "r²SCAN+rVV10 single point with band energies, 4 runs (6 atoms, 75 k-points): from 4 s to 7 s (both of those: bands at 320 k-points) on 16 vCPUs (AMD EPYC), summing to 22 s.", "BoltzTraP2, band interpolation and Boltzmann transport (6 atoms, 4 bands, 437 irreducible k-points): 17 s on 4 vCPUs (AMD EPYC).", "Together these used 8.3 vCPU-minutes."]}}